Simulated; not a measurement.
{"formula": "Sc6ZnIn", "space_group": "P4/mmm", "property": "Bader charges", "method": {"name": "r²SCAN, with Bader's analysis of the density", "program": "our DFT code", "known_error": "In our tests on over 100 crystals, our DFT code's and VASP's mean charges of an element differed by 0.01 e in the median, and by about 0.3 e at most, in perchlorates, where our DFT code's match a calculation with all the electrons."}, "notes": ["A Bader charge is not an oxidation state: in a salt it's usually smaller, and in an alloy it also counts how the atoms share the space.", "Our own script averages the atoms' charges, and gives any maximum of the density on a bond between two like atoms of a non-metal or metalloid to those atoms.", "Electrons between the atoms, as in an electride, count as an atom's unless the density has a maximum there.", "The remaining notes are on the crystal's structure and ground state.", "r²SCAN can give a metal moments that are too large, or that the real one lacks, and can choose the wrong order."], "caution": "Some of these results are doubtful; see the notes after them.", "structure": {"cell": {"a": 4.471, "c": 8.875}, "sites": [["Sc", "1a", 0, 0, 0], ["Sc", "1b", 0, 0, 0.5], ["Sc", "4i", 0, 0.5, 0.2419], ["Zn", "1c", 0.5, 0.5, 0], ["In", "1d", 0.5, 0.5, 0.5]], "relaxed_in": "r²SCAN", "starting_structure": "a calculated one from the Alexandria database"}, "values": {"mean_charges_e": {"Sc": null, "Zn": -2.34, "In": -2.43}, "mean_basin_volumes_Å3": {"Sc": 16.2, "Zn": 34.2, "In": 39.9}, "electrons_outside_the_atoms_per_formula_unit": null}, "ground_state": {"method": "r²SCAN", "program": "our DFT code", "energy_above_hull_meV_per_atom": 69, "magnetic_order": "ferromagnetic", "kind_of_order_is_decided_in_this_method": false}, "notes_on_the_results": {"notes": ["The density has maxima away from the nuclei, whose 0.82 electrons per formula unit belong to no atom.", "Some are so faint that a small change of the density could remove them. Sc has +0.93 e with them and about +0.80 without, so its charge is not settled.", "The basins leave out 3% of the cell, where the density is under 0.001 electrons per bohr³ or belongs to no atom.", "The remaining notes are on the crystal's structure and ground state.", "The magnetic order is undecided, since the lowest states are too close to rank with confidence."]}, "run_times": {"this_property": ["Our DFT code, r²SCAN single point with Bader charges (8 atoms, 486 k-points, spin-polarised): 87 s on 4 vCPUs (AMD EPYC)."]}}